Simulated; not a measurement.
{"formula": "La5S6", "space_group": "C2/m", "property": "Bader charges", "method": {"name": "r²SCAN+rVV10, with Bader's analysis of the density", "program": "our DFT code", "known_error": "In our tests on over 100 crystals, our DFT code's and VASP's mean charges of an element differed by 0.01 e in the median, and by about 0.3 e at most, in perchlorates, where our DFT code's match a calculation with all the electrons."}, "notes": ["A Bader charge is not an oxidation state: in a salt it's usually smaller, and in an alloy it also counts how the atoms share the space.", "Our own script averages the atoms' charges, and gives any maximum of the density on a bond between two like atoms of a non-metal or metalloid to those atoms.", "Electrons between the atoms, as in an electride, count as an atom's unless the density has a maximum there."], "structure": {"cell": {"a": 7.2, "b": 12.432, "c": 7.141, "beta": 109.43}, "sites": [["La", "2a", 0, 0, 0], ["La", "4g", 0, 0.3382, 0], ["La", "4h", 0, 0.167, 0.5], ["S", "4i", 0.2465, 0, 0.7464], ["S", "8j", 0.2459, 0.1689, 0.2458]], "relaxed_in": "r²SCAN+rVV10", "starting_structure": "a calculated one from the Alexandria database"}, "values": {"mean_charges_e": {"La": 1.72, "S": -1.43}, "mean_basin_volumes_Å3": {"La": 22.2, "S": 31.5}}, "ground_state": {"method": "r²SCAN+rVV10", "program": "our DFT code", "energy_above_hull_meV_per_atom": 62, "magnetic_order": "none"}, "run_times": {"this_property": ["Our DFT code, r²SCAN+rVV10 single point with Bader charges (11 atoms, 288 k-points): 24 s on 16 vCPUs (AMD EPYC)."]}}